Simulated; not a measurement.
{"formula": "CdTe", "space_group": "P6_422", "property": "band gap", "method": {"name": "HSE06, without phonons or spin–orbit coupling, but for the values that name the coupling", "program": "dft"}, "notes": ["The change that spin–orbit coupling makes to the gap is from HSE06 made self-consistent with it.", "In our tests on 16 gaps under 4 eV, HSE06 with the coupling was 0.2 eV narrower than measured on average, and it can be 1 eV narrower in an ionic crystal.", "The remaining notes are on the crystal's structure and ground state.", "A real form can lie above another if it is made at high pressure or temperature. DFT can also misrank two forms, as r²SCAN puts rutile above anatase, and hcp Co above bcc."], "values": {"band_gap_eV": 0.92, "gap_type": "indirect", "valence_top_at": "A", "conduction_bottom_at": "Γ", "least_direct_gap_eV": 1.08, "least_direct_gap_at": "Γ", "band_gap_with_spin_orbit_eV": 0.81, "least_direct_gap_with_spin_orbit_eV": 0.89}, "measured": ["Measured on CdTe (zinc blende, F-43m): band gap 1.5 eV.", "Measured on CdTe (F-43m): band gap 1.45 eV (bulk).", "Measured on CdTe (phase not stated): band gap 1.44 eV (298 K, one of two polymorphs).", "Measured on CdTe (zincblende, F-43m): band gap 1.56 eV (300 K).", "Measured on CdTe (F-43m): band gap 1.47 eV (300 K).", "Measured on CdTe (F-43m): band gap 1.51 eV (single crystal, 300 K, optical absorption)."], "structure": {"cell": {"a": 4.526, "c": 10.426}, "sites": [["Cd", "3c", 0.5, 0, 0], ["Te", "3d", 0.5, 0, 0.5]], "relaxed_in": "r²SCAN+rVV10", "starting_structure": "a calculated one from the Materials Project"}, "ground_state": {"method": "r²SCAN+rVV10", "program": "dft", "energy_above_hull_meV_per_atom": 72, "band_gap_eV": 0.64, "band_gap_with_spin_orbit_eV": 0.55, "magnetic_order": "none"}, "notes_on_the_results": {"notes": ["The remaining notes are on the crystal's structure and ground state.", "The crystal's relaxation began in space group P3_121 with 6 atoms in the primitive cell, and ended within 0.03 Å of the higher symmetry of space group P6_422.", "The crystal lies 72 meV per atom above another structure of this formula, a measured one (COD 9008840) in space group F-43m."], "on_the_method": {"known_error": "In our tests on 27 semiconductors to which it gave under 1 eV, HSE06 missed the measured gap by 0.2 eV on average."}}, "run_times": {"this_property": ["HSE06 single point with band energies, 2 runs (6 atoms, bands at 1 k-point): 19 s (36 k-points) and 28 s (72 k-points) on 16 vCPUs (AMD EPYC).", "HSE06+SOC single point with band energies (6 atoms, 36 k-points, bands at 1 k-point): 1.7 min on 16 vCPUs (AMD EPYC).", "Together these used 39 vCPU-minutes."]}}